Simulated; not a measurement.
{"formula": "NbSb3(PO4)6", "space_group": "R3", "property": "large polarons", "method": {"name": "r²SCAN, by Fröhlich's model and Feynman's solution of it, from the band masses, the Born charges and the vibrations at Γ", "program": "dft", "known_error": "In our tests on six simple semiconductors and halides, the electrons' coupling lay within 20% of the value that follows from measurements in five (listed by Devreese, arXiv:cond-mat/0004497) and was half of it in CuCl (whose measured phonon we took from memory), and holes, edges of d or f bands and compounds of Pb, Bi or Po weren't tested."}, "notes": ["Spin–orbit coupling is left out. Where an edge is made of the levels of Sb, other than s levels, it can change that carrier's mass severalfold, and the other values change with the mass.", "Masses are in electron masses, at the polar phonons' energy from each band edge, and α is the Fröhlich coupling. The model leaves out short-range forces, which can trap a carrier whatever its α.", "Here k is in the reciprocal vectors of the cell that is given.", "The remaining notes are on the crystal's structure and ground state.", "The gap in r²SCAN is typically 20 to 30% too narrow, by our tests."], "caution": "Some of these results are doubtful; see the notes after them.", "structure": {"cell": {"a": 8.567, "c": 22.251}, "sites": [["Nb", "3a", 0, 0, -0.0004], ["Sb", "3a", 0, 0, 0.2147], ["Sb", "3a", 0, 0, 0.4988], ["Sb", "3a", 0, 0, 0.7181], ["P", "9b", 0.0528, 0.6769, 0.2777], ["P", "9b", 0.0801, 0.3839, 0.7778], ["O", "9b", 0.0029, 0.1783, 0.7737], ["O", "9b", 0.0306, 0.8177, 0.9551], ["O", "9b", 0.0657, 0.8452, 0.5613], ["O", "9b", 0.0824, 0.8686, 0.2663], ["O", "9b", 0.1583, 0.7005, 0.3369], ["O", "9b", 0.1628, 0.3944, 0.1184], ["O", "9b", 0.1883, 0.4648, 0.7198], ["O", "9b", 0.2131, 0.4462, 0.8322]], "relaxed_in": "r²SCAN", "starting_structure": "a calculated one from the Alexandria database"}, "values": {"electron_frohlich_coupling": 2.8, "electron_polaron_binding_meV": 197, "electron_polaron_mass_m_e": 1.3, "hole_frohlich_coupling": null, "hole_polaron_binding_meV": null, "hole_polaron_mass_m_e": null, "mean_longitudinal_polar_phonon_meV": 68}, "ground_state": {"method": "r²SCAN", "program": "dft", "energy_above_hull_meV_per_atom": 2, "magnetic_order": "none"}, "notes_on_the_results": {"notes": ["ε∞ is 3.20 and ε₀ is 10.2, and 1/ε∞ − 1/ε₀, as a mean over directions, is 0.214. The longitudinal polar modes that screen most lie between 28 and 151 meV. One mean stands for them only roughly.", "Electrons, at Γ: the conductivity mass is 0.75, and α uses ⟨√m⟩² = 0.75. Summed over the polar modes, α is 2.80, and with a mean phonon of 68 meV the length √(ħ/2mω) is 8.7 Å. The polaron is bound by 197 meV, and its mass is 1.3.", "Holes, at the zone-boundary point k = (0.5, 0, 0.5): the conductivity mass is 4.8, and α uses ⟨√m⟩² = 6.5. Summed over the polar modes, α is 8.27, and with a mean phonon of 68 meV the length √(ħ/2mω) is 2.9 Å. The polaron is bound by 686 meV, and its mass is 500. With the band's anisotropy, the coupling is taken to add to the polaron's mass as α = 9.86 would in a round band. By direction and band, the masses run from about 3.1 to 12 or more, so one mass stands for them only roughly. The polaron's binding and mass are unsure, since so strongly coupled a carrier may well trap itself and hop, which a large polaron's model doesn't describe. None of these numbers for the holes counts as a value, since in r²SCAN another valley at the zone-boundary point k = (0, 0, 1.5), or a flat stretch of the band, lies within 0.05 eV of their edge, and the model leaves that out."]}, "run_times": {"this_property": ["r²SCAN DFPT Γ-point phonons, permittivity and Born charges with their ground state (34 atoms, 50 k-points, further k-points of its own for the field's response): 5.5 min on 16 vCPUs (Intel Xeon).", "r²SCAN single point with band energies, 5 runs (34 atoms, 25 k-points): from 13 s (bands at 10 k-points) to 2.4 min (bands at 189 k-points) on 16 vCPUs (Intel Xeon), summing to 4.1 min.", "Together these used 2.5 vCPU-hours."]}}